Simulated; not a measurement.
{"material": "amorphous Sb₅₃Se₃₀S₁₁Te₆", "family": "selector and phase-change alloys", "design": {"base": "Sb", "second": "Te", "second_percent": 6, "third": "S", "third_percent": 11, "fourth": "Se", "fourth_percent": 30}, "nominal_atomic_percent": {"S": 11.0, "Sb": 53.0, "Se": 30.0, "Te": 6.0}, "method": "One cell of this glass, which learned potentials quenched from the melt and DFT then relaxed. One cell's values scatter about the glass's. The melts were cooled under a load, which was chosen to bring six trial glasses near their measured densities. So fast a quench leaves more disorder than a real glass has, and the composition may really crystallise or unmix. VASP then calculated the cells in r²SCAN+rVV10 at one k-point, without spin. A cell counts as relaxed if no force is over 0.15 eV/Å. A learned potential proposes how the ions follow a strain or a field, and directions in which it slides are pinned. That can leave one cell's modulus a fifth too high. The moduli are Voigt's averages, an upper bound. Neighbours are counted within 0.4 Å of the sum of their covalent radii but not across four-membered rings, and their means are over the atoms. The mean bond length averages each kind of bond's median. The formation energy is from the elements' crystals and molecules, whose runs had their own cutoff and k-meshes, with no correction. The electrons' responses are plain r²SCAN's. The spectrum is of independent electrons on a finer mesh, with the empty bands raised by HSE06's shift. Tauc's line is fitted where α is 100,000 to 400,000 per cm. The index is at 1550 nm, from that spectrum alone. The index leaves out the defects' absorption, below the Tauc gap or under 0.25 eV in r²SCAN. A nearly gapless cell's index can be a fifth from the others'.", "check_against_measurements": {"summary": "Against measurements on chalcogenide films and glasses, this method's mean error, and its root-mean-square error in a change, were: density 3% low and 4% (32 cases, and 1 with no value); Young's modulus 14% low and 20% (32 cases); index 7% high and 11% (18 cases); dielectric constant κ 4% high and 24% (8 cases, and 2 with no value); Tauc gap 22% low and 29% (27 cases). Over amorphous materials of all sorts, they were 1% high and 2% for 50 bond lengths, and 1% high and 13% for 53 coordination numbers. Between like materials the Tauc gap did no better than predicting no change. There were too few cases to judge dielectric constant κ. No formation energy or thermal conductivity was compared.", "properties": {"density": {"bar": "met", "least_change_taken_as_resolved": "10%"}, "Young's modulus": {"bar": "missed, with an error in a change of 20%, against a bar of 13% and 44% for predicting no change", "least_change_taken_as_resolved": "22%"}, "refractive index": {"bar": "missed, with an error in a change of 11%, against a bar of 3.5% and 22% for predicting no change", "least_change_taken_as_resolved": "13%"}, "mean bond length": {"bar": "missed, with an error in a change of 2.7% among films, against a bar of 2% and 22% for predicting no change", "least_change_taken_as_resolved": "4%"}, "mean coordination number": {"bar": "missed, with an error in a change of 13% (15% among films), against a bar of 10% and 69% for predicting no change", "least_change_taken_as_resolved": "17%"}}, "failed": {"Tauc gap, between like materials": "an error in a change of 29%, against a bar of 9% and 24% for predicting no change"}}, "atoms_in_the_cell": {"S": 11, "Sb": 52, "Se": 29, "Te": 6}, "density_g_per_cm3": 5.374, "youngs_modulus_gpa": 25.191, "mean_coordination": 2.694, "mean_bond_length_angstrom": 2.721, "formation_energy_ev_per_atom": -0.092, "refractive_index": 4.258, "tauc_gap_ev": 0.701, "bulk_modulus_gpa": 18.206, "shear_modulus_gpa": 9.923, "hse06_gap_between_levels_at_gamma_ev": 0.642, "failures": ["It gave no response to a field. Its ε∞ was very uneven or far too large, as a level in the gap can make it, and is left out."], "structure_from_the_learned_potential": {"cubic_cell_side_angstrom": 14.332, "positions_angstrom": {"S": [[3.938, 7.811, 12.039], [7.739, 11.218, 9.465], [8.983, 13.87, 14.248], [7.381, 13.936, 6.818], [9.142, 9.488, 3.884], [11.148, 6.01, 10.028], [14.327, 3.759, 0.62], [12.016, 8.587, 2.001], [0.716, 7.097, 13.527], [4.525, 7.349, 8.628], [10.844, 13.59, 11.123]], "Sb": [[5.483, 8.633, 2.052], [2.461, 12.551, 14.235], [2.259, 4.622, 7.596], [8.979, 13.671, 8.933], [0.903, 5.958, 1.368], [13.544, 9.22, 8.375], [10.254, 4.668, 6.939], [10.641, 8.023, 5.301], [2.11, 0.376, 9.112], [11.869, 3.65, 0.954], [9.779, 11.781, 12.511], [6.437, 5.566, 6.075], [14.29, 9.38, 14.159], [0.391, 13.974, 3.586], [8.139, 11.852, 5.48], [7.299, 4.995, 0.058], [0.352, 8.274, 4.651], [1.653, 1.736, 12.989], [1.253, 2.009, 6.883], [14.202, 0.922, 10.828], [8.327, 6.424, 8.179], [13.192, 12.293, 11.387], [13.431, 3.378, 4.823], [5.493, 11.72, 4.322], [5.469, 5.684, 2.184], [5.661, 2.97, 13.045], [13.484, 3.045, 8.988], [2.151, 10.329, 3.714], [3.476, 9.157, 9.994], [3.141, 2.291, 1.892], [6.996, 9.993, 7.404], [3.986, 2.399, 10.118], [13.078, 13.546, 7.6], [8.725, 13.362, 2.392], [13.034, 4.832, 11.174], [8.119, 1.88, 12.028], [11.156, 10.727, 2.932], [7.248, 1.606, 2.728], [9.932, 7.325, 1.474], [11.492, 0.128, 0.059], [12.506, 8.309, 12.129], [3.787, 1.126, 5.683], [5.045, 13.777, 7.89], [12.591, 10.143, 5.419], [9.309, 3.627, 4.413], [9.543, 5.142, 11.73], [10.714, 2.298, 8.517], [4.667, 3.44, 4.107], [6.652, 8.444, 13.306], [5.17, 6.126, 10.676], [5.332, 11.476, 10.376], [5.345, 0.879, 0.664]], "Se": [[1.358, 8.553, 7.06], [9.167, 9.079, 14.047], [1.438, 10.849, 12.489], [6.557, 11.848, 1.929], [4.633, 3.481, 7.763], [7.475, 7.589, 10.984], [11.262, 3.055, 12.034], [0.167, 7.929, 10.439], [2.956, 9.051, 1.52], [11.43, 10.264, 10.754], [3.046, 14.069, 3.482], [4.47, 11.363, 7.232], [10.962, 12.166, 7.257], [11.831, 4.919, 3.269], [8.764, 3.184, 1.214], [11.879, 11.84, 14.129], [0.494, 14.295, 0.229], [11.427, 5.961, 14.145], [11.514, 0.371, 2.571], [0.558, 12.71, 5.873], [0.269, 11.669, 2.309], [9.617, 8.665, 7.624], [7.986, 3.729, 10.137], [7.963, 5.934, 3.967], [6.964, 0.077, 10.648], [2.372, 4.295, 10.653], [3.333, 14.107, 12.264], [0.174, 11.631, 9.051], [7.64, 3.237, 6.524]], "Te": [[11.483, 1.421, 5.823], [2.467, 5.146, 4.671], [3.361, 4.95, 0.327], [5.977, 11.198, 13.069], [13.164, 5.427, 6.734], [5.123, 8.836, 4.856]]}}, "structure_relaxed_by_dft": {"cubic_cell_side_angstrom": 14.438, "positions_angstrom": {"S": [[4.047, 7.891, 12.048], [7.571, 11.298, 9.615], [8.854, 13.794, 14.436], [7.134, 13.935, 7.085], [9.145, 9.718, 3.954], [11.312, 6.091, 10.253], [0.084, 3.907, 0.455], [12.087, 8.814, 2.127], [0.744, 7.226, 13.465], [4.697, 7.729, 8.661], [10.864, 13.625, 11.285]], "Sb": [[5.363, 8.658, 2.009], [2.441, 12.547, 14.302], [2.538, 4.66, 7.34], [8.672, 13.64, 9.094], [1.101, 6.1, 1.25], [13.533, 9.382, 8.396], [10.8, 5.247, 7.076], [10.588, 8.236, 5.38], [2.029, 0.356, 9.163], [12.179, 3.892, 1.154], [9.828, 11.715, 12.614], [6.586, 5.242, 6.102], [14.413, 9.461, 14.144], [0.352, 14.024, 3.538], [8.042, 11.987, 5.697], [7.471, 4.804, 0.212], [0.195, 8.293, 4.722], [1.525, 1.572, 12.968], [1.484, 1.977, 6.839], [14.163, 0.846, 10.85], [8.414, 6.242, 8.203], [13.14, 12.398, 11.486], [14.029, 3.584, 4.726], [5.409, 11.825, 4.433], [5.458, 5.657, 2.172], [5.853, 2.904, 13.213], [13.695, 3.148, 9.03], [1.999, 10.324, 3.703], [3.534, 9.416, 10.09], [3.153, 2.042, 1.832], [6.792, 10.055, 7.516], [3.827, 2.418, 10.2], [13.11, 13.72, 7.502], [8.693, 13.409, 2.509], [13.216, 4.862, 11.305], [8.332, 1.827, 12.193], [11.174, 10.938, 3.053], [7.146, 1.472, 2.79], [10.086, 7.455, 1.641], [11.291, 0.075, 0.08], [12.583, 8.356, 12.174], [4.054, 1.081, 5.912], [4.781, 13.591, 8.215], [12.613, 10.332, 5.521], [9.767, 4.037, 4.647], [9.696, 5.23, 11.977], [10.922, 2.654, 8.318], [4.559, 3.336, 4.013], [6.756, 8.296, 13.455], [5.314, 6.349, 10.609], [5.239, 11.794, 10.799], [5.424, 0.738, 0.593]], "Se": [[1.266, 8.776, 7.075], [9.173, 9.103, 14.287], [1.441, 10.918, 12.502], [6.373, 12.034, 2.069], [5.145, 2.597, 7.958], [7.664, 7.648, 11.1], [11.475, 3.197, 12.397], [0.123, 8.1, 10.438], [2.784, 8.979, 1.542], [11.333, 10.259, 10.824], [2.953, 14.177, 3.289], [4.237, 11.184, 7.391], [10.988, 12.425, 6.965], [12.532, 5.342, 3.373], [8.828, 2.989, 1.513], [11.896, 11.896, 14.255], [0.423, 14.267, 0.124], [11.589, 6.164, 14.41], [11.356, 0.337, 2.583], [0.622, 12.883, 5.891], [0.171, 11.697, 2.296], [9.406, 8.653, 7.668], [8.214, 3.737, 10.375], [8.036, 6.139, 4.142], [6.891, 0.19, 10.756], [2.364, 4.545, 10.124], [3.316, 14.068, 12.332], [14.396, 11.813, 9.095], [7.843, 2.972, 6.136]], "Te": [[11.816, 1.757, 5.751], [2.446, 5.221, 4.241], [3.519, 5.072, 0.144], [6.045, 11.03, 13.295], [14.174, 5.407, 6.929], [5.09, 8.944, 4.786]]}}, "run_times": ["melt and quench on a learned NEP in LAMMPS, and an anneal on PET-MAD-S 1.6, 6 runs (98 to 102 atoms): 738 to 1,256 s each on 4 vCPUs (AMD EPYC, Intel Xeon).", "r²SCAN+rVV10 relaxation in VASP, 5 runs (98 to 102 atoms): 773 to 2,023 s each on 16 vCPUs (AMD EPYC, Intel Xeon).", "r²SCAN response to a field in VASP, 4 runs (98 to 102 atoms): 3,424 to 5,054 s each on 16 vCPUs (AMD EPYC, Intel Xeon).", "r²SCAN+rVV10 force constants in VASP, 3 runs (98 to 102 atoms): 707 to 1,087 s each on 16 vCPUs (AMD EPYC, Intel Xeon).", "r²SCAN+rVV10 elastic constants in VASP, 5 runs (98 to 102 atoms): 840 to 2,358 s each on 16 vCPUs (AMD EPYC, Intel Xeon).", "HSE06 levels in VASP, 4 runs (98 to 102 atoms): 191 to 313 s each on 16 vCPUs (AMD EPYC).", "r²SCAN optical spectrum in VASP, 4 runs (98 to 102 atoms): 622 to 693 s each on 16 vCPUs (AMD EPYC, Intel Xeon)."]}